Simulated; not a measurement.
{"formula": "LiYMg2S4", "space_group": "P2/m", "property": "Bader charges", "method": {"name": "r²SCAN, with Bader's analysis of the density", "program": "our DFT code", "known_error": "In our tests on over 100 crystals, our DFT code's and VASP's mean charges of an element differed by 0.01 e in the median, and by about 0.3 e at most, in perchlorates, where our DFT code's match a calculation with all the electrons."}, "notes": ["A Bader charge is not an oxidation state: in a salt it's usually smaller, and in an alloy it also counts how the atoms share the space.", "Our own script averages the atoms' charges, and gives any maximum of the density on a bond between two like atoms of a non-metal or metalloid to those atoms.", "The remaining notes are on the crystal's structure and ground state.", "The gap in r²SCAN is typically 20 to 30% too narrow, by our tests."], "structure": {"cell": {"a": 6.446, "b": 3.806, "c": 6.502, "beta": 108.39}, "sites": [["Li", "1a", 0, 0, 0], ["Y", "1e", 0.5, 0.5, 0], ["Mg", "1f", 0, 0.5, 0.5], ["Mg", "1g", 0.5, 0, 0.5], ["S", "2m", 0.2424, 0, 0.7431], ["S", "2n", 0.2543, 0.5, 0.2662]], "relaxed_in": "r²SCAN", "starting_structure": "a calculated one from the Alexandria database"}, "values": {"mean_charges_e": {"Li": 0.91, "Y": 2.03, "Mg": 1.71, "S": -1.59}, "mean_basin_volumes_Å3": {"Li": 3.8, "Y": 13.9, "Mg": 5.7, "S": 30.5}}, "ground_state": {"method": "r²SCAN", "program": "our DFT code", "energy_above_hull_meV_per_atom": 26, "magnetic_order": "none"}, "run_times": {"this_property": ["Our DFT code, r²SCAN single point with Bader charges (8 atoms, 250 k-points): 20 s on 4 vCPUs (Intel Xeon)."]}}